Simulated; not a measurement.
{"material": "amorphous Y₀.₈Ba₀.₂O₁.₄ on 4H-SiC", "family": "amorphous insulators on GaN and silicon carbide", "design": {"channel": "4H-SiC", "host": "Y", "guest": "Ba", "share": 0.2, "nitrogen": 0}, "what": "one cell of amorphous Y₀.₈Ba₀.₂O₁.₄", "formula": "Ba8Y32O56", "method": "Quenched from the melt with the learned potential PET-MAD, which also gave the vibrations, and relaxed with its cell in r²SCAN (our DFT code). The gap with vibrations is from one snapshot, so its difference from the gap at rest is noisy. A gap is at Γ. It passes over one filled level for every 20 anions, and up to as many empty ones that are spread over fewer than ten atoms. The optical permittivity is from r²SCAN in VASP.", "check_against_measurements": {"summary": "Barriers for holes were compared with 18 photoemission values from three groups, mostly of simple oxides on GaN. A change of insulator within one group's values was 0.63 eV off, against 1.03 eV for predicting no change, but among the metal oxides alone it was hardly better than predicting no change. Barriers for electrons failed the same check (1.6 eV off, no better than no change), and oxynitrides, the interface's own dipole and the other properties are unchecked.", "properties": {"barrier for holes": {"bar": "missed, with an error in a change of 0.63 eV, where 0.5 was allowed and predicting no change gives 1.03", "least_change_taken_as_resolved": "0.65 eV"}}, "failed": {"barrier for electrons": "an error in a change of 1.63 eV, against a bar of 0.50 and 1.60 for predicting no change"}}, "known_limit": "Against 12 measured cases on GaN and SiC, ten of this method's conduction edges were within about 0.8 eV, as often high as low. MgO's was about 3 eV too low, and that of an oxide of Al and Ti 1.5 eV too high. So a change in the barrier for electrons between insulators was no better than predicting none.", "caveats": ["By our own rule, a cell is partly crystallised if its cations' strongest Bragg peak is over half a perfect crystal's. Glassy ones have 0.15 to 0.4 of it, and some lie between.", "The hybrid's gaps of these glasses can miss those of real films by about 2 eV either way. Silica's is 9.9 eV against a measured 8.9 (Afanas'ev and Stesmans, 2000), and MgO's barriers on GaN are 2.3 eV for holes and 0.1 for electrons, against a measured 1.2 and 2.8 (Supardan and colleagues, 2019)."], "quench_ps": 13.8, "partly_crystallised": false, "density_g_cm3": 4.863, "optical_permittivity_zz": 3.644, "gap_ev": {"r2scan": 3.624, "hse06": 4.569, "dielectric_dependent_pbe0": 5.51, "dielectric_dependent_pbe0_with_vibrations": 5.237}, "cations": {"Ba": {"anions_around": 5.5, "median_bond_angstrom": 2.714}, "Y": {"anions_around": 5.719, "median_bond_angstrom": 2.262}}, "largest_force_left_ev_angstrom": 0.057, "structure_from_learned_potential": {"lattice_angstrom": [[11.841, 0.0, 0.0], [0.0, 11.841, 0.0], [0.0, 0.0, 11.841]], "sites_fractional": [["O", 0.3347, 0.1529, 0.8707], ["O", 0.1543, 0.3482, 0.0724], ["Ba", 0.5799, 0.5658, 0.9222], ["Ba", 0.3415, 0.3481, 0.431], ["O", 0.5529, 0.7792, 0.3931], ["Y", 0.4827, 0.1041, 0.2181], ["Y", 0.0367, 0.7562, 0.0439], ["O", 0.9519, 0.8436, 0.9039], ["Y", 0.2621, 0.0037, 0.9705], ["Y", 0.8949, 0.8955, 0.5158], ["O", 0.9862, 0.5163, 0.2896], ["Y", 0.4615, 0.12, 0.5699], ["O", 0.674, 0.943, 0.8476], ["Ba", 0.3544, 0.5351, 0.6897], ["Y", 0.3664, 0.7303, 0.0691], ["O", 0.4866, 0.4707, 0.3334], ["Y", 0.0491, 0.4713, 0.7244], ["O", 0.2376, 0.5672, 0.3762], ["O", 0.8632, 0.0898, 0.769], ["O", 0.6842, 0.1159, 0.2771], ["Y", 0.7061, 0.0276, 0.6954], ["O", 0.9852, 0.738, 0.4743], ["Y", 0.4177, 0.6402, 0.3349], ["Y", 0.9507, 0.1933, 0.6346], ["Y", 0.0463, 0.2526, 0.9558], ["O", 0.0958, 0.5816, 0.0491], ["Ba", 0.7822, 0.2662, 0.8598], ["O", 0.5712, 0.2422, 0.4804], ["O", 0.2006, 0.4028, 0.8001], ["O", 0.3161, 0.5458, 0.1389], ["Y", 0.6062, 0.342, 0.6384], ["O", 0.3894, 0.2648, 0.2259], ["Ba", 0.3551, 0.8251, 0.7584], ["Y", 0.6482, 0.9389, 0.3586], ["Y", 0.1571, 0.4954, 0.2229], ["Y", 0.1678, 0.6924, 0.4953], ["O", 0.2714, 0.149, 0.5589], ["Y", 0.2517, 0.4832, 0.9675], ["O", 0.6586, 0.7698, 0.9973], ["O", 0.4053, 0.3229, 0.6554], ["Y", 0.9166, 0.699, 0.3039], ["Y", 0.2098, 0.1996, 0.1827], ["Y", 0.2073, 0.9033, 0.2366], ["Y", 0.6733, 0.7353, 0.1772], ["O", 0.0365, 0.8284, 0.217], ["O", 0.7449, 0.6235, 0.321], ["O", 0.8168, 0.8637, 0.339], ["O", 0.0213, 0.3647, 0.5808], ["O", 0.5702, 0.1562, 0.7254], ["O", 0.6087, 0.3748, 0.8227], ["O", 0.9518, 0.4002, 0.8684], ["O", 0.6523, 0.4087, 0.1454], ["O", 0.7761, 0.2518, 0.6205], ["O", 0.4164, 0.8851, 0.9606], ["Y", 0.7262, 0.2442, 0.1541], ["Ba", 0.9345, 0.0233, 0.1947], ["O", 0.3595, 0.7, 0.5297], ["O", 0.3232, 0.0438, 0.1527], ["Y", 0.4017, 0.869, 0.4589], ["O", 0.4148, 0.3882, 0.9761], ["O", 0.8819, 0.2335, 0.0599], ["O", 0.4704, 0.0316, 0.3885], ["O", 0.9523, 0.1701, 0.4475], ["Y", 0.5822, 0.9429, 0.9988], ["Y", 0.6718, 0.4639, 0.3496], ["O", 0.125, 0.0681, 0.2899], ["O", 0.6937, 0.65, 0.773], ["O", 0.8042, 0.3276, 0.3232], ["O", 0.3546, 0.6307, 0.8998], ["O", 0.5197, 0.6372, 0.1554], ["O", 0.6005, 0.9158, 0.1802], ["O", 0.1919, 0.9402, 0.8134], ["O", 0.0202, 0.0039, 0.601], ["O", 0.2111, 0.8881, 0.4403], ["O", 0.1542, 0.6058, 0.6557], ["Y", 0.4649, 0.4273, 0.1517], ["Y", 0.0171, 0.9757, 0.789], ["O", 0.7365, 0.0156, 0.5081], ["O", 0.6463, 0.4837, 0.5307], ["O", 0.208, 0.8357, 0.0586], ["Y", 0.1402, 0.0578, 0.4711], ["O", 0.1124, 0.1023, 0.0423], ["Y", 0.9844, 0.353, 0.3956], ["Y", 0.2504, 0.2311, 0.7323], ["Y", 0.4938, 0.2421, 0.8916], ["Ba", 0.895, 0.4872, 0.0779], ["O", 0.3449, 0.7872, 0.2559], ["O", 0.5832, 0.1529, 0.0421], ["O", 0.0768, 0.1781, 0.782], ["O", 0.813, 0.8562, 0.67], ["Ba", 0.6852, 0.6855, 0.5646], ["O", 0.8632, 0.6933, 0.1166], ["O", 0.1477, 0.3256, 0.3159], ["Y", 0.776, 0.7918, 0.8496], ["Y", 0.7462, 0.1904, 0.4414], ["O", 0.4698, 0.9418, 0.6129]]}, "structure_after_r2scan": {"lattice_angstrom": [[11.93, 0.018, 0.067], [0.018, 11.82, 0.126], [0.067, 0.126, 11.722]], "sites_fractional": [["O", 0.335, 0.1533, 0.8731], ["O", 0.153, 0.3472, 0.07], ["Ba", 0.5806, 0.5667, 0.922], ["Ba", 0.3356, 0.3446, 0.4312], ["O", 0.5548, 0.7762, 0.3864], ["Y", 0.48, 0.1018, 0.2134], ["Y", 0.0369, 0.7556, 0.0465], ["O", 0.9528, 0.8464, 0.9093], ["Y", 0.26, 0.0033, 0.9687], ["Y", 0.8967, 0.8956, 0.5182], ["O", 0.9864, 0.519, 0.2882], ["Y", 0.465, 0.1136, 0.5676], ["O", 0.6856, 0.9502, 0.8563], ["Ba", 0.3603, 0.5341, 0.6864], ["Y", 0.3648, 0.7294, 0.0681], ["O", 0.4827, 0.4656, 0.3347], ["Y", 0.0532, 0.474, 0.7227], ["O", 0.2353, 0.564, 0.3767], ["O", 0.8691, 0.099, 0.7777], ["O", 0.6954, 0.1119, 0.2766], ["Y", 0.7158, 0.036, 0.7012], ["O", 0.9841, 0.7368, 0.4771], ["Y", 0.4148, 0.6363, 0.3361], ["Y", 0.9539, 0.1978, 0.6356], ["Y", 0.0461, 0.254, 0.9532], ["O", 0.0978, 0.5818, 0.0483], ["Ba", 0.7826, 0.2774, 0.8599], ["O", 0.5766, 0.2413, 0.4758], ["O", 0.2024, 0.4017, 0.7977], ["O", 0.3159, 0.5438, 0.1376], ["Y", 0.603, 0.3375, 0.6354], ["O", 0.3861, 0.262, 0.2253], ["Ba", 0.3439, 0.8204, 0.756], ["Y", 0.6504, 0.941, 0.359], ["Y", 0.157, 0.4959, 0.2218], ["Y", 0.168, 0.6927, 0.4929], ["O", 0.2759, 0.1468, 0.5575], ["Y", 0.2523, 0.4828, 0.9653], ["O", 0.6521, 0.7696, 0.9999], ["O", 0.406, 0.3227, 0.6538], ["Y", 0.9132, 0.6995, 0.3058], ["Y", 0.2089, 0.1995, 0.1814], ["Y", 0.205, 0.9021, 0.2364], ["Y", 0.6661, 0.7351, 0.1828], ["O", 0.0364, 0.8261, 0.2207], ["O", 0.7435, 0.6179, 0.3207], ["O", 0.8145, 0.8598, 0.3433], ["O", 0.0218, 0.3687, 0.5792], ["O", 0.5686, 0.1524, 0.7243], ["O", 0.6047, 0.3751, 0.8194], ["O", 0.9541, 0.4042, 0.8665], ["O", 0.6489, 0.4081, 0.1427], ["O", 0.7751, 0.2479, 0.622], ["O", 0.413, 0.8845, 0.9566], ["Y", 0.7254, 0.244, 0.1527], ["Ba", 0.936, 0.0255, 0.1912], ["O", 0.3594, 0.6962, 0.5243], ["O", 0.3219, 0.0425, 0.1517], ["Y", 0.403, 0.866, 0.4531], ["O", 0.4129, 0.3873, 0.9757], ["O", 0.8819, 0.234, 0.0592], ["O", 0.4743, 0.0308, 0.3874], ["O", 0.9495, 0.1747, 0.4475], ["Y", 0.5777, 0.9419, 0.9968], ["Y", 0.6661, 0.4595, 0.3514], ["O", 0.1236, 0.0668, 0.2915], ["O", 0.7023, 0.6535, 0.7754], ["O", 0.803, 0.33, 0.3195], ["O", 0.3573, 0.6304, 0.8974], ["O", 0.5162, 0.6355, 0.1571], ["O", 0.5984, 0.9192, 0.1799], ["O", 0.1888, 0.9445, 0.8115], ["O", 0.019, 0.007, 0.5999], ["O", 0.2129, 0.8877, 0.4422], ["O", 0.158, 0.6107, 0.6575], ["Y", 0.4632, 0.4259, 0.1516], ["Y", 0.0142, 0.9766, 0.7897], ["O", 0.7363, 0.0128, 0.5117], ["O", 0.6402, 0.487, 0.5327], ["O", 0.2072, 0.8345, 0.0588], ["Y", 0.1443, 0.0563, 0.4733], ["O", 0.1107, 0.1018, 0.0427], ["Y", 0.9826, 0.3551, 0.3942], ["Y", 0.2536, 0.2299, 0.7313], ["Y", 0.4922, 0.2426, 0.8921], ["Ba", 0.8943, 0.4878, 0.0854], ["O", 0.3421, 0.7857, 0.2568], ["O", 0.5811, 0.1552, 0.0435], ["O", 0.0802, 0.1811, 0.779], ["O", 0.8246, 0.8638, 0.6806], ["Ba", 0.69, 0.6855, 0.5634], ["O", 0.8632, 0.6955, 0.1161], ["O", 0.1446, 0.3249, 0.3141], ["Y", 0.7797, 0.7931, 0.8575], ["Y", 0.7514, 0.1882, 0.4405], ["O", 0.4635, 0.9351, 0.6097]]}, "run_times": ["r²SCAN and HSE06 on the channel's crystal in our DFT code (8 atoms): 8 s on 16 vCPUs (Intel Xeon).", "melt, quench and vibrations of the glass with PET-MAD, 6 runs (96 atoms): 862 to 2,388 s each on 4 vCPUs (AMD EPYC, Intel Xeon).", "r²SCAN relaxation of the glass in our DFT code, 6 runs (96 atoms): 106 to 555 s each on 16 vCPUs (AMD EPYC).", "levels of the glass in our DFT code, once with HSE06 and twice with dielectric-dependent PBE0, 6 runs (96 atoms): 224 to 591 s each on 16 vCPUs (AMD EPYC, Intel Xeon).", "melt and quench of the insulator on the channel with PET-MAD, 10 runs (264 atoms): 1,088 to 1,526 s each on 16 vCPUs (AMD EPYC).", "r²SCAN relaxation of the stack in our DFT code, 10 runs (360 atoms): 219 to 447 s each on 16 vCPUs (AMD EPYC)."]}